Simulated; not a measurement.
{"formula": "Rb2KZn2F7", "space_group": "I4/mmm", "property": "spin–orbit splittings at the band edges", "method": {"name": "r²SCAN with spin–orbit coupling", "program": "dft", "known_error": "In our tests on 11 semiconductors with no atom heavier than tellurium, r²SCAN's split-off energies were typically 5% under the measured ones (in Carrier and Wei, arXiv:cond-mat/0403409), while its gaps are usually too narrow, and its spin splittings have had only one test against measurement (Sakano et al., arXiv:1205.3005)."}, "notes": ["The bands, and so the gap, were made self-consistent with spin–orbit coupling, with no atom moved.", "The crystal has an inversion, which with time reversal keeps every level twofold, so no band's spins are split.", "Coordinates of k are in the reciprocal axes of the conventional cell.", "The remaining notes are on the crystal's structure and ground state.", "The gap of a halide in r²SCAN is typically 25 to 35% too narrow, by our tests."], "structure": {"cell": {"a": 4.093, "c": 21.748}, "sites": [["Rb", "4e", 0, 0, 0.184], ["K", "2a", 0, 0, 0], ["Zn", "4e", 0, 0, 0.4072], ["F", "2b", 0, 0, 0.5], ["F", "4e", 0, 0, 0.3146], ["F", "8g", 0, 0.5, 0.091]], "relaxed_in": "r²SCAN", "starting_structure": "a calculated one, made by putting other elements into a structure from the Materials Project or the Crystallography Open Database and relaxing it with the learned potential PET-OMat"}, "values": {"r²SCAN_gap_without_the_coupling_eV": 4.93, "r²SCAN_gap_with_the_coupling_eV": 4.93, "valence_top_at": "near k = (0.5, 0.5, 0.08)", "conduction_bottom_at": "Γ", "valence_spin_splitting_meV": 0, "valence_spin_splitting_coefficient_α_eV_Å": 0, "conduction_spin_splitting_meV": 0, "conduction_spin_splitting_coefficient_α_eV_Å": 0}, "ground_state": {"method": "r²SCAN", "program": "dft", "energy_above_hull_meV_per_atom": 0, "magnetic_order": "none"}, "notes_on_the_results": {"notes": ["Without the coupling, the valence edge at the zone-boundary point k = (0.5, 0.5, 0) has three levels within 66 meV. With it, the second pair of levels there lies 2.1 meV lower than the first, and the third 66 meV lower. The closest fit to one threefold level has a split-off energy of 1.2 meV. That doesn't count as a value, since unrelated levels can fit so small an energy by chance.", "Without the coupling, the conduction edge isn't a threefold level that lies clear of the other bands, so it gets no split-off energy."]}, "run_times": {"this_property": ["r²SCAN+SOC single point with band energies (12 atoms, 64 k-points, with a search for the band edges over many further k-points): 9 s on 16 vCPUs (AMD EPYC)."]}}